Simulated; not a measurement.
{"formula": "LiTlTiTe3", "space_group": "P2_1/m", "property": "Bader charges", "method": {"name": "r²SCAN+rVV10, with Bader's analysis of the density", "program": "our DFT code", "known_error": "In our tests on over 100 crystals, our DFT code's and VASP's mean charges of an element differed by 0.01 e in the median, and by about 0.3 e at most, in perchlorates, where our DFT code's match a calculation with all the electrons."}, "notes": ["Sites are numbered by element in the order of the structure's list, and are given only where an element's atoms differ by 0.05 e or more.", "A Bader charge is not an oxidation state: in a salt it's usually smaller, and in an alloy it also counts how the atoms share the space.", "Our own script averages the atoms' charges, and gives any maximum of the density on a bond between two like atoms of a non-metal or metalloid to those atoms.", "The values leave out spin–orbit coupling.", "The remaining notes are on the crystal's structure and ground state.", "With spin–orbit coupling a gap in r²SCAN+rVV10 is usually too narrow, so it needn't be nearer the real one than the gap without."], "caution": "The crystal's structure or ground state is in some doubt; see the notes after the results.", "values": {"mean_charges_e": {"Li": 0.86, "Tl": 0.5, "Ti": 1.53, "Te": -0.96}, "charges_of_unlike_sites_e": {"Te1": -0.94, "Te2": -0.79, "Te3": -1.16}, "mean_basin_volumes_Å3": {"Li": 3.7, "Tl": 31.0, "Ti": 11.3, "Te": 40.6}}, "structure": {"cell": {"a": 8.308, "b": 4.036, "c": 10.593, "beta": 108.88}, "sites": [["Li", "2e", 0.0661, 0.25, 0.1046], ["Tl", "2e", 0.2759, 0.25, 0.8025], ["Ti", "2e", 0.6976, 0.25, 0.6627], ["Te", "2e", 0.0834, 0.25, 0.3619], ["Te", "2e", 0.5543, 0.25, 0.379], ["Te", "2e", 0.7326, 0.25, 0.9267]], "relaxed_in": "r²SCAN+rVV10", "starting_structure": "a calculated one from the Alexandria database"}, "ground_state": {"method": "r²SCAN+rVV10", "program": "our DFT code", "energy_above_hull_meV_per_atom": 49, "magnetic_order": "none"}, "notes_on_the_results": {"notes": ["The remaining notes are on the crystal's structure and ground state.", "In r²SCAN+rVV10, a gap as narrow as this crystal's is often half the real one, or less.", "Spin–orbit coupling takes the ground state's density of states at the Fermi level from 0.00 to 0.04 per eV per atom."]}, "run_times": {"this_property": ["Our DFT code, r²SCAN+rVV10 single point with Bader charges (12 atoms, 120 k-points): 22 s on 16 vCPUs (Intel Xeon)."]}}